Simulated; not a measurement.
{"film": "amorphous In–Ga–Zn oxide (In:Ga:Zn = 1:3:6)", "defect": "one added H", "method": "Plane-wave PAW DFT in VASP 6.6.1, with the potentials In_d, Ga_d_GW, Zn, O and H, at 450 eV, in a periodic amorphous cell of about 72 metal atoms, made self-consistent at the one k-point (¼, ¼, ¼). Each run begins with a rough one in PBEsol, which in a charged cell gives a BRMIX warning, as it starts from neutral atoms. Every run is a single point at a structure that r²SCAN relaxed in our DFT code, in a cell that a learned potential had quenched. A defect's structure is a minimum from a search about one site. It needn't be the lowest there, nor its charge the stable one. The cell has one defect for about 100 O, and a uniform background cancels any charge. Its O are matched to the perfect film's by the least movement, which also names any vacant site, and a distance from the defect is from the nearest of that site and its H. r²SCAN and LAK are meta-GGAs, and HSE06 is a screened hybrid. A quadrupole coupling, as NMR sees it, is C_Q = eQV_zz/h, where V_zz is the largest principal value in size of the electric field gradient at the nucleus, with the atoms at rest and no spin. η is that tensor's asymmetry, from 0 to 1, and near 1 the sign of C_Q means little. Q is 2.85783 for ²H, −25.58 for ¹⁷O, 772 for ¹¹⁵In, 107 for ⁷¹Ga and 122 for ⁶⁷Zn, in mb (Pyykkö, Mol. Phys. 116, 1328, 2018), the last good to 8%. The cores are frozen, so their polarisation is left out. The atoms described are any H, any hydroxyl's O, the nearest metal to any H on metal and, where electrons are trapped, the nearby metal or pair of metals whose spheres gain most s electrons in r²SCAN. Beside an H, those must also match the metals that hold the electrons in our DFT code. If that leaves no O or no metal, the most changed one is added, which is that within 4 Å whose 1s level the defect moves most, up or down. In, Ga and Zn count as bonded to O within 2.65, 2.35 and 2.5 Å, and to H within 2.45, 2.2 and 2.25, and H to O within 1.3.", "film's_making": "The film is modelled by 8 cubic, periodic and stoichiometric cells of 154 atoms, with no surface and no hydrogen of their own. A learned potential cooled each from a melt, at 10 K/ps from 1,900 to 700 K, at no pressure. r²SCAN relaxed the cells to zero pressure, though a cube keeps a shear stress of about 1 GPa, and aged them: it put a vacancy (neutral, and +2) or a proton at each O, or a hydride beside each metal atom, relaxed, undid that and relaxed again, and kept any form that was over 0.04 eV lower with no O–O or metal–metal bond. A wider search can still find lower ones. A sputtered or ALD film isn't made so, and its structure may differ.", "known_errors": "Against PySCF's r²SCAN with all electrons in 11 small molecules, the gradients at In, Ga and Zn were on average 10 to 12% too small with the usual potentials, and 2 to 4% with semicore ones, which free the next s and p shells. With either they were about 4% too small at O, and 3% too large at H. In four cells of amorphous InGaZnO₄, semicore potentials raised In's by 10%, Ga's by 9% and Zn's by 4%. No value here is corrected for that. In five defects' cells with the usual potentials, a cutoff of 600 eV or four k-points moved an element's in r²SCAN by under 1% on average. No larger cell was tried, and no second code has repeated a film.", "lab_check": "Against seven measured couplings of Zn, Ga and O in crystalline oxides and hydroxides, r²SCAN's median miss was 20%, which misses our bar of 15%, LAK's 20% and HSE06's 18%. r²SCAN's were 20 to 26% too small at three Ga, 43% at the one Zn, and up to 17% too large at three O. With semicore potentials, which we tried afterwards, its median miss was 18%. We found none at In or H, or in a film.", "series": "Quadrupole couplings: added H atoms in amorphous In–Ga–Zn oxide (In:Ga:Zn = 1:3:6)", "cell": {"name": "cell 8, site 103", "atoms_with_no_defect": "In7 Ga21 Zn42 O84", "side_Å": 12.48, "film's_density_g/cm³": 5.44}, "charge": "+1", "hydrogen_is": "a hydroxyl", "atoms_within_4_Å_of_the_defect_or_described_below,_by_their_numbers_in_this_cell,_xyz_in_Å": "H 154: 0.00 0.00 0.00; O 100: -0.61 0.73 -0.24; O 102: 1.23 -1.15 1.02; Zn 53: 0.58 2.28 -0.14; Zn 31: -1.91 0.66 1.27; Zn 59: -0.38 -2.11 1.55; Ga 16: 2.12 -1.69 -0.51; O 111: -2.09 -1.30 1.37; Zn 33: -1.15 1.15 -2.34; O 103: 2.64 -0.22 -1.45; O 152: 2.49 1.95 0.45; O 121: 0.96 -2.86 -1.25; O 71: 0.34 2.77 1.84; O 134: 0.37 0.69 -3.32; Ga 17: 1.99 2.00 2.20; Ga 19: 2.00 -0.15 -3.16; O 106: -1.82 2.83 -1.64; O 138: 1.53 0.64 3.36; In 4: 2.24 -1.30 2.87; O 149: -2.18 1.20 3.00; Zn 40: 3.84 0.83 -0.32; O 122: -3.83 0.87 0.41; O 73: -3.01 0.46 -2.58; O 114: 1.25 3.51 -1.42", "about_this_form": ["The film doesn't go back once this defect is undone, so its changes include a lasting rearrangement."], "nuclei": [{"nucleus": "²H of atom 154", "is": "a hydroxyl's H", "neighbours_(and_how_many_O_each_metal_has)": "nearest O at 0.979 and 1.97 Å; its O has Zn at 1.96 Å (4 O), Zn at 2.00 Å (4 O), Zn at 2.21 Å (4 O)", "C_Q_MHz": {"r²SCAN": 0.256, "LAK": 0.255, "HSE06": 0.257}, "η": {"r²SCAN": 0.05, "LAK": 0.05, "HSE06": 0.05}}, {"nucleus": "¹⁷O of atom 100", "is": "a hydroxyl's O", "neighbours_(and_how_many_O_each_metal_has)": "Zn at 1.96 Å (4 O), Zn at 2.00 Å (4 O), Zn at 2.21 Å (4 O); H at 0.979 Å", "from_the_defect_Å": 0.98, "in_the_perfect_film": "Zn at 1.86 Å (4 O), Zn at 1.87 Å (4 O), Zn at 1.93 Å (4 O)", "moved_from_there_Å": 0.13, "in_the_perfect_film_in_r²SCAN": {"C_Q_MHz": 4.34, "η": 0.34}, "C_Q_MHz": {"r²SCAN": -5.21, "LAK": -5.45, "HSE06": -5.31}, "η": {"r²SCAN": 0.49, "LAK": 0.42, "HSE06": 0.5}}, {"nucleus": "⁶⁷Zn of atom 53", "is": "the most changed metal within 4 Å", "neighbours": "O at 1.90, 1.96, 2.03 and 2.06 Å; nearest metal Ga at 2.75 Å", "from_the_defect_Å": 2.36, "in_the_perfect_film": "O at 1.86, 1.95, 1.96 and 2.25 Å; nearest metal Ga at 2.75 Å", "moved_from_there_Å": 0.35, "in_the_perfect_film_in_r²SCAN": {"C_Q_MHz": 34.3, "η": 0.97}, "C_Q_MHz": {"r²SCAN": 23.4, "LAK": 23.8, "HSE06": 23.8}, "η": {"r²SCAN": 0.93, "LAK": 0.92, "HSE06": 0.97}}], "other_atoms_within_4_Å": {"columns": "the atom (and its neighbours), its distance from the defect in Å, C_Q in MHz in the perfect film in r²SCAN, the same here in r²SCAN, LAK and HSE06, and η here in r²SCAN", "rows": ["O 102 (InGaZn) 1.97 4.36 3.42 3.18 3.62 0.26", "Zn 31 (4 O) 2.39 -37.2 -28.1 -28.1 -29.5 0.50", "Zn 59 (4 O) 2.65 -25.9 -18.2 -18.4 -18.8 0.83", "Ga 16 (4 O) 2.76 -5.0 -8.1 -8.1 -8.6 0.76", "O 111 (InZn3) 2.82 -2.65 -2.34 -2.23 -2.46 0.58", "Zn 33 (4 O) 2.85 12.6 -30.1 -30.4 -31.5 0.94", "O 103 (Ga2Zn) 3.02 5.54 5.60 5.14 5.82 0.17", "O 152 (GaZn3, was GaZn2) 3.19 -3.12 -3.12 -2.95 -3.29 0.87", "O 121 (Ga2Zn) 3.27 4.93 4.80 4.41 5.03 0.63", "O 71 (Ga2Zn2) 3.35 -2.41 2.70 2.58 2.80 0.68", "O 134 (GaZn2, was GaZn3) 3.41 3.54 4.76 4.46 4.93 0.99", "Ga 17 (4 O) 3.58 26.2 27.4 27.3 28.2 0.23", "Ga 19 (4 O) 3.74 -9.4 -11.8 -11.6 -12.2 0.51", "O 106 (GaZn2) 3.74 -4.45 -3.82 -3.67 -3.95 0.93", "O 138 (InGa2) 3.75 4.80 5.03 4.70 5.22 0.51", "In 4 (5 O) 3.86 302 317 313 334 0.35", "O 149 (Zn3) 3.90 3.48 3.65 3.35 3.83 0.07", "Zn 40 (4 O) 3.94 -18.4 -19.3 -19.4 -20.2 0.88", "O 122 (InGaZn2) 3.95 4.50 -4.37 -4.18 -4.52 0.86", "O 73 (GaZn2) 3.99 -4.44 4.37 -4.13 4.52 0.96", "O 114 (Zn4) 3.99 1.32 -2.40 -2.28 -2.47 0.58"]}, "run_times": ["r²SCAN ground state, with core levels and field gradients, in VASP, 2 runs (154 to 155 atoms): 494 to 511 s each on 16 vCPUs (AMD EPYC).", "LAK ground state, with core levels and field gradients, in VASP (155 atoms): 1,072 s on 16 vCPUs (Intel Xeon).", "HSE06 ground state, with core levels and field gradients, in VASP (155 atoms): 3,415 s on 16 vCPUs (AMD EPYC)."]}